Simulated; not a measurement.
{"formula": "CsBePaSe4", "space_group": "P2_1/m", "property": "Bader charges", "method": {"name": "r²SCAN+rVV10, with Bader's analysis of the density", "program": "our DFT code", "known_error": "In our tests on over 100 crystals, our DFT code's and VASP's mean charges of an element differed by 0.01 e in the median, and by about 0.3 e at most, in perchlorates, where our DFT code's match a calculation with all the electrons."}, "notes": ["Sites are numbered by element in the order of the structure's list, and are given only where an element's atoms differ by 0.05 e or more.", "A Bader charge is not an oxidation state: in a salt it's usually smaller, and in an alloy it also counts how the atoms share the space.", "Our own script averages the atoms' charges, and gives any maximum of the density on a bond between two like atoms of a non-metal or metalloid to those atoms.", "The values leave out spin–orbit coupling.", "The remaining notes are on the crystal's structure and ground state.", "Few compounds of Pa have been made, so a missing competing phase is likelier than usual.", "With spin–orbit coupling a gap in r²SCAN+rVV10 is usually too narrow, so it needn't be nearer the real one than the gap without."], "caution": "The crystal's structure or ground state is in some doubt; see the notes after the results.", "structure": {"cell": {"a": 6.339, "b": 6.75, "c": 9.508, "beta": 107.83}, "sites": [["Cs", "2e", 0.1981, 0.25, 0.4484], ["Be", "2e", 0.1275, 0.25, 0.8417], ["Pa", "2e", 0.683, 0.25, 0.9458], ["Se", "2e", 0.1337, 0.25, 0.0747], ["Se", "2e", 0.7878, 0.25, 0.6871], ["Se", "4f", 0.3283, 0.5071, 0.8047]], "relaxed_in": "r²SCAN+rVV10", "starting_structure": "a calculated one from the Alexandria database"}, "values": {"mean_charges_e": {"Cs": 0.81, "Be": 1.62, "Pa": 2.18, "Se": -1.15}, "charges_of_unlike_sites_e": {"Se1": -1.14, "Se2": -1.21, "Se3": -1.13}, "mean_basin_volumes_Å3": {"Cs": 37.6, "Be": 2.3, "Pa": 20.0, "Se": 33.4}}, "ground_state": {"method": "r²SCAN+rVV10", "program": "our DFT code", "energy_above_hull_meV_per_atom": 36, "magnetic_order": "none"}, "notes_on_the_results": {"notes": ["The remaining notes are on the crystal's structure and ground state.", "At its size, the gap in r²SCAN+rVV10 is typically 20 to 40% too narrow, by our tests, and can be under half the real one."]}, "run_times": {"this_property": ["Our DFT code, r²SCAN+rVV10 single point with Bader charges (14 atoms, 96 k-points): 29 s on 16 vCPUs (Intel Xeon)."]}}